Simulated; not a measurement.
{"formula": "KAu(NO3)4", "space_group": "P2_1/c", "property": "band gap under pressure", "method": {"name": "r²SCAN, from cells of slightly less and more volume with the shape and atoms relaxed, at 0 K", "program": "dft", "known_error": "In our tests of r²SCAN on nine mostly stiff crystals without moments, the gap's dE/d ln V was on average 1.0 eV from the measured one and its dE/dP 7 meV per GPa, though a soft crystal's error per GPa can be many times that."}, "notes": ["The slopes leave out spin–orbit coupling, which can change them.", "The remaining notes are on the crystal's structure and ground state.", "In our tests on compounds of Rh, Ir, Pd, Pt or Au with oxygen or a halogen, the gap in r²SCAN was typically 30 to 50% narrower than HSE06's, which may itself be too wide."], "caution": "Some of these results are doubtful; see the notes after them.", "values": {"gap_slope_with_pressure_meV_per_GPa": 10.3, "gap_slope_with_log_volume_eV": -0.11, "least_direct_gap_slope_with_log_volume_eV": -0.18, "hydrostatic_bulk_modulus_GPa": 11.0}, "structure": {"cell": {"a": 8.496, "b": 7.068, "c": 10.087, "beta": 120.51}, "sites": [["K", "2a", 0, 0, 0], ["Au", "2d", 0.5, 0, 0.5], ["N", "4e", 0.198, 0.246, 0.336], ["N", "4e", 0.3329, 0.6078, 0.1723], ["O", "4e", 0.0669, 0.1898, 0.7213], ["O", "4e", 0.2331, 0.706, 0.1975], ["O", "4e", 0.2546, 0.2051, 0.9685], ["O", "4e", 0.2851, 0.1064, 0.309], ["O", "4e", 0.3282, 0.6508, 0.0401], ["O", "4e", 0.4304, 0.0199, 0.7519]], "relaxed_in": "r²SCAN", "starting_structure": "a calculated one from the Materials Project"}, "ground_state": {"method": "r²SCAN", "program": "dft", "energy_above_hull_meV_per_atom": 0, "band_gap_eV": 2.6, "band_gap_with_spin_orbit_eV": 2.62, "magnetic_order": "none"}, "notes_on_the_results": {"notes": ["With 2% less and more volume (steps of 0.02 in ln V), and the shape and atoms relaxed, the pressure changes by +0.24 and −0.20 GPa, which is a bulk modulus of 11.0 GPa. Each 1% of volume changes a by 0.23%, b by 0.24% and c by 0.53%, and the angles too.", "The r²SCAN gap changes by +3 meV when squeezed and by −2 meV when stretched, so dE/d ln V is −0.11 eV and dE/dP is 10.3 meV per GPa.", "The least direct gap changes by +4 meV when squeezed and by −3 meV when stretched, so its dE/d ln V is −0.18 eV and its dE/dP is 16.7 meV per GPa.", "A slope of under 1 eV in the volume is within the method's error, so even its sign is unsure."]}, "run_times": {"this_property": ["r²SCAN relaxation in a fixed cell, 9 runs (36 atoms, 72 k-points): from 24 s (2 steps) to 79 s (9 steps) on 16 vCPUs (Intel Xeon), summing to 8.6 min.", "r²SCAN single point with band energies, 3 runs (36 atoms, 24 k-points, bands at 42 k-points): 18 to 22 s each on 16 vCPUs (Intel Xeon), summing to 60 s.", "Together these used 2.6 vCPU-hours."]}}